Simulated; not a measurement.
{"formula": "FeAl6Si2", "space_group": "P-62m", "property": "magnetic ground state among collinear orders", "method": {"name": "r²SCAN", "program": "dft", "known_error": "On metals of V to Ni other than oxides and halides in our tests, it told rightly whether a magnet has a net moment or is an antiferromagnet in 82 of 96, made strong magnets' net moments 14% too large on average, and gave moments to 13 of 22 that have no magnetic order. Its competing phases and elements may have used one too. Put on one zero, their energies agreed within 0.13 meV per atom in nine of ten, but about one magnetic run in fifty ended in another state."}, "notes": ["The moments are spins alone, and a site's is that within a sphere whose radius is about 0.4 of its atom's shortest bond.", "r²SCAN puts the magnetic metals Cr, Fe and Co too low in energy beside many of their compounds, so one that has been made can seem unstable, most of all where that element is among its competing phases.", "r²SCAN can give a metal moments that are too large, or that the real one lacks, and can choose the wrong order."], "caution": "Some of these results are doubtful; see the notes after them.", "values": {"magnetic_order": "antiferromagnetic", "kind_of_order_is_decided_in_this_method": true, "net_moment_μB_per_formula_unit": 0.0, "site_moments_μB": {"Fe": [1.0, -1.0]}, "list_of_orders": [{"order": "the ground state's order (spins opposed in none of the Fe–Fe pairs at 3.55 Å and 2/3 at 6.66 Å)", "energy_meV_per_magnetic_atom": -8.9}, {"order": "parallel spins", "energy_meV_per_magnetic_atom": 0}, {"order": "spins opposed in half of the Fe–Fe pairs at 3.55 Å and none at 6.66 Å", "energy_meV_per_magnetic_atom": 36}, {"order": "spins opposed in half of the Fe–Fe pairs at 3.55 Å and 2/3 at 6.66 Å", "energy_meV_per_magnetic_atom": 41}]}, "structure": {"cell": {"a": 6.655, "c": 3.558}, "sites": [["Fe", "1a", 0, 0, 0], ["Al", "3f", 0.3741, 0, 0], ["Al", "3g", 0.7475, 0, 0.5], ["Si", "2d", "1/3", "2/3", 0.5]], "relaxed_in": "r²SCAN", "starting_structure": "a calculated one from the Alexandria database"}, "ground_state": {"method": "r²SCAN", "program": "dft", "energy_above_hull_meV_per_atom": 94}, "notes_on_the_results": {"notes": ["By their coarse meshes of k-points, the list's energies can be several meV off.", "Spins are parallel out to 3.56 Å, and opposed in 2/3 of the Fe–Fe pairs at 6.66 Å and in none at 7.12 Å. The spins form alternating (100) layers, 5.8 Å apart.", "This is the lowest state found from 11 collinear starts. The list's distances and energies, per Fe, are from rougher runs with fewer k-points, on the structure relaxed from parallel spins. With the two compared states relaxed and with the full k-points, this state lies 13.3 meV per Fe below parallel spins. The list leaves out the state without moments, which lies at +64."]}}